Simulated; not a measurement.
{"formula": "K2Te", "space_group": "Fm-3m", "property": "dielectric response", "method": {"name": "r²SCAN perturbation theory for the field, and r²SCAN+rVV10 finite displacements for the vibrations, at 0 K", "program": "dft", "known_error": "In our tests against measurements, in r²SCAN, electronic permittivities of main-group and closed-shell compounds were typically 4% too high (65 crystals), and static ones under 20 were 4% off (85, mostly measured at room temperature)."}, "notes": ["The indices and the reflectance, at normal incidence, hold well below the gap and above the vibrations, and the polarisability is by Clausius and Mossotti's relation.", "The listed frequencies are harmonic, at Γ and transverse, with each degenerate set given once. Stability away from Γ wasn't calculated.", "The values leave out spin–orbit coupling.", "The remaining notes are on the crystal's structure and ground state.", "The gap in r²SCAN+rVV10 is typically 20 to 30% too narrow, by our tests.", "With spin–orbit coupling a gap in r²SCAN+rVV10 is usually too narrow, so it needn't be nearer the real one than the gap without."], "structure": {"cell": {"a": 8.12}, "sites": [["K", "8c", 0.25, 0.25, 0.25], ["Te", "4a", 0, 0, 0]], "relaxed_in": "r²SCAN+rVV10", "starting_structure": "a measured one from the Crystallography Open Database"}, "values": {"static_permittivity": 5.41, "electronic_permittivity": 3.24, "ionic_permittivity": 2.17, "refractive_index": 1.8, "principal_refractive_indices": [1.8, 1.8, 1.8], "birefringence": 0.0, "reflectance_below_the_gap": 0.082, "electronic_polarisability_Å3_per_formula_unit": 13.7, "static_permittivity_tensor": [[5.41, 0, 0], [0, 5.41, 0], [0, 0, 5.41]], "electronic_permittivity_tensor": [[3.24, 0, 0], [0, 3.24, 0], [0, 0, 3.24]], "born_charges_e": [{"site": "K", "mean": 0.94}, {"site": "Te", "mean": -1.89}], "infrared_active_frequencies_cm-1": [112], "permittivity_that_each_adds": [2.17], "other_optical_frequencies_cm-1": [115], "highest_polar_longitudinal_frequency_cm-1": 144}, "ground_state": {"method": "r²SCAN+rVV10", "program": "dft", "energy_above_hull_meV_per_atom": 0, "magnetic_order": "none"}, "notes_on_the_results": {"notes": ["The ions' part of the static permittivity comes from the vibration at 112 cm⁻¹, whose kinetic energy is 62% K and 38% Te.", "The lowest optical vibration's kinetic energy is 62% K and 38% Te, and the highest one's 100% K.", "The structure's symmetry forbids piezoelectricity."]}, "run_times": {"this_property": ["r²SCAN+rVV10 finite-difference Γ-point phonons with their ground state (3 atoms, 5×5×5 k-mesh): 14 s on 4 vCPUs (AMD EPYC).", "r²SCAN DFPT permittivity and Born charges with their ground state (3 atoms, 5×5×5 k-mesh, further k-points of its own for the field's response): 7 s on 4 vCPUs (AMD EPYC).", "Together these used 84 vCPU-seconds."]}}